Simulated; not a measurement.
{"formula": "MgCoP", "space_group": "Pnma", "property": "magnetic ordering temperature, exchange couplings and magnons", "method": {"name": "r²SCAN linear response, with a classical Monte Carlo", "program": "The DFT code and UppASD 6.0.2"}, "notes": ["The spins are turned slightly, with all the electrons free to relax, and the energy is mapped on E = −Σ J e·e over pairs of unit vectors, so a positive J favours parallel spins.", "The Curie–Weiss temperature is much rougher than an ordering temperature, and can have the wrong sign where couplings compete.", "A coupling's neighbours are the number of such pairs that an atom of its first site has, on average.", "The remaining notes are on the crystal's structure and ground state.", "r²SCAN puts the magnetic metals Cr, Fe and Co too low in energy beside many of their compounds, so one that has been made can seem unstable, most of all where that element is among its competing phases.", "r²SCAN can give a metal moments that are too large, or that the real one lacks, and can choose the wrong order."], "caution": "Some of these results are doubtful; see the notes after them.", "structure": {"cell": {"a": 6.211, "b": 3.77, "c": 6.654}, "sites": [["Mg", "4c", 0.0074, 0.25, 0.1796], ["Co", "4c", 0.1477, 0.25, 0.5591], ["P", "4c", 0.2904, 0.25, 0.881]], "relaxed_in": "r²SCAN", "starting_structure": "a calculated one from the Open Quantum Materials Database"}, "values": {"neel_temperature_K": 89, "mean_field_temperature_K": 132, "curie_weiss_temperature_K": 78, "model_keeps_the_order": true, "magnon_bandwidth_meV": 197, "fastest_magnon_speed_km_per_s": 30, "mean_spins_with_what_they_induce_μB": {"Co": 0.5}, "chief_couplings": [{"pair": "Co–Co", "distance_Å": 2.75, "neighbours": 2, "spins": "parallel", "J_meV": 6.6}, {"pair": "Co–Co", "distance_Å": 3.77, "neighbours": 2, "spins": "parallel", "J_meV": 2.48}, {"pair": "Co–Co", "distance_Å": 4.01, "neighbours": 2, "spins": "opposed", "J_meV": -2.54}, {"pair": "Co–Co", "distance_Å": 4.03, "neighbours": 4, "spins": "opposed", "J_meV": -1.04}, {"pair": "Co–Co", "distance_Å": 5.15, "neighbours": 2, "spins": "opposed", "J_meV": -0.89}, {"pair": "Co–Co", "distance_Å": 6.0, "neighbours": 2, "spins": "parallel", "J_meV": 2.66}, {"pair": "Co–Co", "distance_Å": 6.39, "neighbours": 4, "spins": "opposed", "J_meV": 0.89}]}, "ground_state": {"method": "r²SCAN", "program": "dft", "energy_above_hull_meV_per_atom": 53, "magnetic_order": "antiferromagnetic"}, "notes_on_the_results": {"notes": ["In this calculation it is a metal.", "All of one atom's couplings add up to: Co +34.1 meV. In such a sum each counts as positive where it favours this order. The model fades them out between 12 and 24 Å, and each sum is of the faded ones, though the chief couplings are given whole. In the model, parallel spins lie 7.0 meV per spin above this order, with the structure held.", "In the model this order is stable against every small turn, so no spiral, canting or other order lies lower.", "In one direction its order has next to no stiffness, since its layers or chains are hardly coupled or since couplings cancel, and a lone layer or chain of such spins never quite orders. So the Monte Carlo's figure is only an estimate: the temperature at which the order spreads across the finite sample that was simulated, or across one of its layers. Whether and where the real crystal orders would depend on its anisotropy and on quantum fluctuations, which are left out. Couplings that oppose this order cancel 33% of those that favour it. The Monte Carlo's figure is sensitive to errors in that share.", "The magnons are from linear spin-wave theory without anisotropy. The long waves' speed in the slowest direction couldn't be settled. The higher magnons would be broadened by the electrons' spin flips. The model holds these small moments at a fixed size, so its magnons may be far off.", "The response is on a k-mesh of 686 points, with a smearing of 0.1 eV.", "Moments this small change their size as they turn, which the model leaves out, so the temperatures may be wrong by a factor of two or more.", "A metal's distant couplings converge slowly. In our test on 142 metals of up to 16 atoms, by the force theorem, a k-mesh 1.5 times as fine, with the couplings faded out by 36 Å, changed the mean-field temperature by a median 1%. It changed those stiffnesses and magnon speeds that we would give as values by a median 3%, and one in ten by over 14%, and it reversed the order's stability against small turns in 9 of the metals."]}, "run_times": {"this_property": ["r²SCAN single point (12 atoms, 90 k-points, spin-polarised, light settings): 16 s on 4 vCPUs (AMD EPYC).", "r²SCAN single point with exchange couplings (12 atoms, 686 k-points, spin-polarised): 8.2 min on 16 vCPUs (Intel Xeon).", "UppASD, classical Heisenberg Monte Carlo temperature scan with the model's ground state and spin waves (4 spins and 3,008 couplings per cell, supercells of some thousands of spins): 4.1 min on 4 vCPUs (AMD EPYC).", "Together these used 2.5 vCPU-hours."]}}